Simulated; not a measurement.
{"film": "amorphous InGaZnO₄ of low density (4.75 g/cm³)", "defect": "one added H", "series": "Added H atoms in amorphous InGaZnO₄ of low density (4.75 g/cm³), from site to site", "method": "Plane-wave PAW DFT in our DFT code, at the one k-point (¼, ¼, ¼) and at the film's own fixed lattice. r²SCAN found the structures, with the middle of a smooth cutoff at 330 eV in the searches and then at 540 eV. HSE06, DD-PBE0 and HISS are single points at those structures, at 510 eV. DD-PBE0 has 1/ε∞ = 0.337 of exact exchange, by the film's calculated ε∞, and HISS is a double range-separated hybrid. An even number of electrons was relaxed without spin, and then tested for a lower magnetic state in r²SCAN, but in the hybrids only at saddles with a narrow gap. \"HSE06, relaxed\" is no single point, but has each structure converged again in HSE06. At each charge DFT relaxed starting structures about the site, and for a full shell that stayed there a learned potential proposed more. The lowest form at the site was taken, which needn't be the lowest in the cell. Where hops were searched, it then settled, step by step, into any lower minimum that it reaches with its electrons kept, either over less than 0.2 eV or, if that minimum is no hop away, by a way no higher than its lowest hop. Values are for the settled form unless they say otherwise. H was searched throughout one sphere, of radius 3.5 Å about an O, so its forms lie at different places. At +1 it's a hydroxyl. At −1 it was searched as H⁻ on metal, and separately as a hydroxyl beside two electrons that metals trap within 4.2 Å of the H, and a level takes the lower of those in each method unless it says otherwise. That second search mostly began by drawing two metals together as the O between them made way. It had no learned potential, hops or settling, so how fast its form arises is unknown, and charge 0 wasn't started from it. A formation energy has the Fermi level at the conduction edge, counts O from ½O₂ and H from ½H₂ at rest, and has Kumagai and Oba's correction for a charge's images. A level (q/q′) is the Fermi level at which those charges tie. Levels are counted from the same method's conduction edge in the perfect cell, with its atoms at rest, so a negative one is in the gap and a positive one in the band. That edge is at Γ, from a 2×2×2 mesh. Electrons that spread over more than a quarter of the atoms are the band's, and give no value. Atoms' shares and charges, lengths and harmonic wavenumbers are r²SCAN's. A free energy adds the ideal gas and three modes for each atom that comes or goes, and no other change in the film's vibrations or edges. To see whether the glass itself had relaxed, each full shell's form was undone, with any missing O put back in the best of up to 25 holes. A form one hop away wasn't, and may include such a gain. It's the end of one of the lowest few hops, and others may end lower. In, Ga and Zn count as bonded to O within 2.65, 2.35 and 2.5 Å, and to H within 2.45, 2.2 and 2.25. A bond to O is broken or made if it passes that by 0.15 Å on both sides. Coordinates are in Å from the O, the vacant site, the H or the middle of two H.", "film's_making": "The film is modelled by 8 cubic, periodic and stoichiometric cells of 168 atoms, with no surface and no hydrogen of their own. A learned potential cooled each from a melt, at 10 K/ps from 1,900 to 700 K, in a swollen box that it then released, which left it less dense, with wider voids. r²SCAN relaxed the cells to zero pressure, though a cube keeps a shear stress of about 1 GPa, and aged them: it put a vacancy (neutral, and +2) or a proton at each O, or a hydride beside each metal atom, relaxed, undid that and relaxed again, and kept any form that was over 0.04 eV lower with no O–O or metal–metal bond. A wider search can still find lower ones. A sputtered or ALD film isn't made so, and its structure may differ.", "known_errors": "At 34 sites r²SCAN's search was repeated with twice the effort and another seed. Of their 60 forms, 49 kept their energy within 0.05 eV. Seven came out lower, by up to 0.4 eV (about 30% of r²SCAN's gap), and four higher, by up to 0.75. Forms in five compositions were relaxed again in cells eight times as large, in r²SCAN at the lower cutoff and with no new search. Some bare vacancies then gave their electrons to the band, and fell by 0.4 to 1.5 eV (30% of r²SCAN's gap or more), so the small cell can hold forms that a film wouldn't. They were all three neutral ones whose filled level lay within 0.3 eV of the conduction edge, three of 13 from there to 0.7, and seven of nine at +1 within 0.6, but none of 13 deeper forms. With electrons kept at the defect, 39 levels moved by 0.05 eV (root mean square; 4% of that gap), and 81 formation energies by 0.06, but 20 others, in which more than five atoms move over 0.5 Å, by 0.18 (15%). At the same structures, 16 r²SCAN levels differed in VASP by 0.04 eV, and 40 formation energies by 0.07 (root mean squares; 3 and 5% of the gap). From each method's conduction edge, 29 levels lay on average 0.57 eV higher in r²SCAN than in the RPA with G₀W₀'s edge, and 0.40 higher in HSE06 (19 and 14% of G₀W₀'s gap). DD-PBE0's and HISS's differed from the RPA's by 2 and 5% of it (root mean squares), though their gaps are 17% wider. Those tests were made before the hydroxyl was searched at −1. With about twice the starts its energy stayed within 0.05 eV at 17 of 24 sites, fell at six, by up to 0.3 eV (about 25% of r²SCAN's gap), and rose at one, by 0.4. A site then also starts from the whole cell's other minima, which lowered about one in eight, by a median of 0.3 eV and up to 1.2. Others may be missed by as much. In cells eight times as large, 20 forms with two electrons trapped beside one H were relaxed again too. Five of the nine whose filled level lay over r²SCAN's conduction edge or within 0.3 eV of it gave them to the band, but none of 11 deeper ones. With their electrons kept, their levels moved by 0.05 eV (root mean square; 3% of r²SCAN's gap). With the hydroxyl, 13 r²SCAN levels differed in VASP by 0.02 eV (2% of the gap), and 11 lay on average 0.57 eV over the RPA's, HSE06's 0.36 over, DD-PBE0's 0.04 under and HISS's 0.06 over (19, 12, 1 and 2% of G₀W₀'s gap). The correction for images puts its whole charge at the H, which by a model of two point charges lowers its level by about 0.02 eV.", "lab_check": "We found no measured thermodynamic level or formation energy of this defect in an amorphous film, so those and their trends with composition are unchecked. r²SCAN and HSE06 make H a shallow donor in crystalline ZnO, In₂O₃ and β-Ga₂O₃, as H or muonium is observed to be, while DD-PBE0 and HISS put its (+1/−1) level 0.3 eV under β-Ga₂O₃'s conduction edge. In dense amorphous InGaZnO₄ each method makes the lowest H⁺ stabler than the lowest H⁻ up to the conduction edge, in all eight cells, and in HSE06 no neutral atom was stable at any of 58 sites, as measured carriers and muons imply. A hydroxyl beside two trapped electrons, which was searched after that check, is stabler than the cell's lowest H⁺ at the edge in one of them in DD-PBE0 and HISS, and in none in r²SCAN or HSE06. With no bar set, H⁻'s filled level there (at the 50 or so sites where it stood out from the valence band) was on average 27% shallower in HSE06 than a measured state that grows with H but may be OH's, and 3 to 6% deeper in HISS and DD-PBE0. Five of hydrogen's harmonic wavenumbers in crystalline ZnO and In₂O₃ were 5.3% from measured ones in r²SCAN (root mean square, with the stretches' anharmonicity taken out), which just misses our bar of 5%. HSE06's gap of amorphous InGaZnO₄ is 21% under measured ones, and DD-PBE0's and HISS's are 8 to 9% over.", "cell": {"atoms": "In24 Ga24 Zn24 O96", "side_Å": 13.92, "film's_density_g/cm³": 4.75}, "site": "cell 1, site 149, an O that was chosen at random, apart from its cell's others", "cell's_gap_eV": {"r²SCAN": 1.61, "HSE06": 2.76, "DD-PBE0": 4.31, "HISS": 3.64, "HSE06, relaxed": 2.82}, "calculated_static_permittivity_in_the_correction": 8.0, "charges": [{"charge": "+1", "starting_structures": "45, of which 7 went to another place or bonding", "hydrogen_is": "a hydroxyl", "hydrogen": [{"nearest_O_Å": 0.979, "next_O_Å": 1.98, "between_those_O_Å": 2.84, "nearest_O's_metals": "In at 2.12 Å (5 O), In at 2.40 Å (5 O)", "Bader_charge_e": 0.6}], "from_the_chosen_site_Å": 3.35, "film's_change": {"furthest_move": "In by 0.56 Å", "move_over_0.5_Å": "1 In", "bonds_broken": "1 In–O", "bonds_made": "1 In–O"}, "atoms_within_3.5_Å_xyz": "H 0.00 0.00 0.00; O -0.33 -0.91 -0.12; O 0.07 1.81 -0.81; In -2.41 -0.82 0.30; In 0.16 0.60 -2.53; In 1.09 -2.64 0.76; Ga -0.89 2.90 0.31; O -1.56 2.10 1.80; O 0.11 -2.15 2.47; Zn -0.98 -2.48 -2.01; O 2.68 -1.93 -0.54; O 0.67 -1.66 -2.86; O 2.24 0.47 -2.60; O -1.75 0.14 -3.01", "H's_wavenumbers_cm⁻¹": [3482, 985, 736], "formation_energy_eV": {"r²SCAN": -0.44, "HSE06": -0.26, "DD-PBE0": 0.36, "HISS": 0.07, "HSE06, relaxed": -0.23}, "of_which_the_images'_correction_in_r²SCAN_eV": 0.14, "to_add_for_a_free_energy_eV": {"for its H, against 0.05 bar of H₂": {"100 °C": 0.44}}}, {"charge": "0", "searched_without": "any start from the hydroxyl beside trapped electrons, which with one electron may be a form too, and the lowest", "starting_structures": "2, of which 1 trapped their charge elsewhere in the film and 1 gave electrons to the conduction band", "no_form": "r²SCAN found none here, and the hybrids weren't tried."}, {"charge": "−1", "searched_as": "H⁻ on metal", "starting_structures": "45, of which 11 went to another place or bonding", "hydrogen_is": "H on metal", "hydrogen": [{"nearest_O_Å": 2.827, "its_metals": "In at 1.72 Å (4 O)", "Bader_charge_e": -0.33}], "from_the_chosen_site_Å": 2.15, "film's_change": {"furthest_move": "O by 0.78 Å", "move_over_0.5_Å": "1 O and 1 In", "bonds_broken": "1 In–O", "bonds_made": "1 In–O and 1 Ga–O"}, "atoms_within_3.5_Å_xyz": "H 0.00 0.00 0.00; In -0.53 -1.63 -0.18; O -0.21 -1.37 -2.46; O -1.78 -1.61 1.69; O 0.48 -0.73 2.86; O -2.99 -0.01 -1.05; Zn -3.12 -0.09 0.85; O 0.44 -3.21 0.71; Ga -1.20 -0.15 3.16; O -2.34 1.01 2.31", "H's_wavenumbers_cm⁻¹": [1760, 599, 413], "highest_filled_Kohn–Sham_level_with_over_8%_on_H,_where_near_or_over_the_valence_edge_eV": {"r²SCAN": -1.33, "HSE06": -2.25, "DD-PBE0": -3.72, "HISS": -3.02, "HSE06, relaxed": -2.22}, "formation_energy_eV": {"r²SCAN": 0.76, "HSE06": 0.73, "DD-PBE0": 0.2, "HISS": 0.59, "HSE06, relaxed": 0.7}, "of_which_the_images'_correction_in_r²SCAN_eV": 0.14, "to_add_for_a_free_energy_eV": {"for its H, against 0.05 bar of H₂": {"100 °C": 0.28}}}, {"charge": "−1", "searched_as": "a hydroxyl beside two trapped electrons", "starting_structures": "88, of which 29 went to another place or bonding, 19 gave electrons to the conduction band and 9 trapped their charge elsewhere in the film", "hydrogen_is": "a hydroxyl", "hydrogen": [{"nearest_O_Å": 0.992, "next_O_Å": 1.73, "between_those_O_Å": 2.7, "nearest_O's_metals": "Zn at 1.90 Å (4 O), In at 2.12 Å (5 O)", "Bader_charge_e": 0.63}], "trapped_electrons": {"of_the_highest_filled_level": "In with 2 O has 50% (and gains 1.12 e)"}, "from_the_chosen_site_Å": 2.05, "film's_change": {"furthest_move": "In by 1.89 Å", "move_over_0.5_Å": "1 In and 2 O", "bonds_broken": "3 In–O"}, "atoms_within_3.5_Å_xyz": "H 0.00 0.00 0.00; O -0.90 0.12 0.40; O 1.55 -0.64 -0.43; Zn -1.04 -0.33 2.24; In 1.31 -2.25 0.76; In -2.41 0.90 -0.87; Ga 1.96 -0.32 -2.15; O -1.21 2.56 -1.46; O 0.66 0.59 -3.07; O 0.19 -2.05 2.54; O -2.20 -0.26 -2.52", "H's_wavenumbers_cm⁻¹": [3160, 1178, 778], "trapped_electrons'_Kohn–Sham_level_eV": {"r²SCAN": -0.28, "HSE06": -0.76, "DD-PBE0": -1.98, "HISS": -1.13, "HSE06, relaxed": -0.93}, "formation_energy_eV": {"r²SCAN": 0.32, "HSE06": -0.11, "DD-PBE0": -0.63, "HISS": -0.28, "HSE06, relaxed": -0.15}, "of_which_the_images'_correction_in_r²SCAN_eV": 0.15, "to_add_for_a_free_energy_eV": {"for its H, against 0.05 bar of H₂": {"100 °C": 0.43}}, "relaxed_at_+1,_in_r²SCAN_at_the_lower_cutoff": {"over_the_form_given_at_+1_eV": 0.05, "film's_furthest_atom_from_its_first_place_Å": 0.38}}], "level_(+1/−1)_from_the_conduction_edge_eV": {"r²SCAN": 0.38, "HSE06": 0.07, "DD-PBE0": -0.5, "HISS": -0.18, "HSE06, relaxed": 0.04}, "that_level_with_each_form_at_−1_eV": {"searched as H⁻ on metal": {"r²SCAN": 0.6, "HSE06": 0.49, "DD-PBE0": -0.08, "HISS": 0.26, "HSE06, relaxed": 0.46}, "searched as a hydroxyl beside two trapped electrons": {"r²SCAN": 0.38, "HSE06": 0.07, "DD-PBE0": -0.5, "HISS": -0.18, "HSE06, relaxed": 0.04}}, "stable_charge_at_the_conduction_edge,_before_any_hop": {"r²SCAN": "+1", "HSE06": "+1", "DD-PBE0": "−1", "HISS": "−1", "HSE06, relaxed": "+1"}, "those_methods_agree_on_it": false, "notes": ["In the second form at −1, in r²SCAN, the highest filled level lies over the conduction edge or within 0.3 eV of it, so in a larger cell the band may take its electrons."], "note_on_the_runs": "A run of rough relaxations has up to four, with the time of all and the steps of the longest.", "run_times": ["rough r²SCAN relaxations of a search, in our DFT code, 29 runs (168 to 169 atoms): 8 to 36 s each on one H200.", "relaxations with a learned potential, and not DFT, 2 runs (169 atoms): 6 to 8 s each on one shared H100.", "r²SCAN relaxation and single point, in our DFT code, 3 runs (168 to 169 atoms): 14 to 15 s each on one H200.", "single points in HSE06, DD-PBE0, HISS, with the search for lower states, in our DFT code, 3 runs (168 to 169 atoms): 42 to 56 s each on one H200.", "HSE06 relaxation and single point, in our DFT code, 3 runs (168 to 169 atoms): 23 to 37 s each on one H200.", "r²SCAN force constants by finite differences, in our DFT code, 2 runs (169 atoms): 12 to 18 s each on one H200.", "the molecule H₂ in each method, in our DFT code (2 atoms): 55 s on one H200.", "rough r²SCAN relaxations of a search, in our DFT code, 25 runs (168 to 169 atoms): 209 to 2,871 s each on 4 vCPUs (AMD EPYC, Intel Xeon).", "r²SCAN relaxation and single point, in our DFT code (169 atoms): 303 s on 8 vCPUs (Intel Xeon).", "single points in HSE06, DD-PBE0, HISS, with the search for lower states, in our DFT code (169 atoms): 61 s on one H100.", "HSE06 relaxation and single point, in our DFT code (169 atoms): 39 s on one H100.", "r²SCAN force constants by finite differences, in our DFT code (169 atoms): 563 s on 8 vCPUs (AMD EPYC).", "single points in r²SCAN, HSE06, DD-PBE0, HISS, with the search for lower states, in our DFT code (168 atoms): 162 s on one H200.", "single points in HSE06, with the search for lower states, in our DFT code (168 atoms): 43 s on one H200."]}